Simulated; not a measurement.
{"property": "formation energy and charge levels of a defect in a 2D semiconductor or insulator", "host": "monolayer MoSe₂ (2H)", "formula": "MoSe2", "defect": "a vacancy on a site of Mo beside a vacancy on a site of Se", "symbol": "v_Mo–v_Se", "series": ["Atoms on a site of Mo, beside a vacancy on a site of Se, in monolayer MoSe₂, with what is put in changing", "Monolayers with a vacancy on the site of a cation beside a vacancy on the site of an anion, with the host changing"], "method": "Plane-wave PAW DFT in our DFT code, on a free-standing monolayer that repeats only in its plane, with no symmetry and no vibrations. r²SCAN+rVV10 made 96 rough relaxations in a cell of 48 sites at one k-point, from different sites, remade bonds, random moves and net spins, and from the lowest neutral shapes among 120 relaxations in the learned potential PET-MAD and in another. r²SCAN+rVV10 relaxed the lowest few at each charge in the main cell of 108 sites at Γ, and HSE06, which has no dispersion here, relaxed the lowest few of those, and each charge's shape at the next. r²SCAN+rVV10 also tried HSE06's lowest. rev-vdW-DF2 relaxed only r²SCAN+rVV10's lowest, or failing that HSE06's. Each of these three functionals has its own lattice, which is held. Forces were brought under 0.025 eV/Å. The charges from −2 to +2 were tried. The screened hybrid is a single point on HSE06's structure. It is r²SCAN with a share of exact exchange that follows the sheet's calculated screening, from 6% at short range to 100% at long range. Spin–orbit coupling is only in the values that name it, which are single points with any moment along the normal. Each listed charge's lowest state in the main cell was tested by our DFT code's search for lower electronic states. A charged cell is corrected to a lone defect by our own form of the dielectric-slab correction (after Komsa and others, Phys. Rev. X 4, 031044), with r²SCAN+rVV10's static polarisabilities and the far atoms' potentials.", "lab_check_and_known_error": "This kind missed its lab check for levels, sites and ionisation energies, and passed it for the type of doping. The levels were measured by tunnelling in Mo and W dichalcogenides on substrates, while these sheets are free, and are themselves uncertain by 0.1 to 0.35 eV. With spin–orbit shifts added, HSE06's one-electron levels missed 21 measured depths by 0.30 eV on average (14% of the gap, against a mark of 10%), mostly by being shallower, and ordered 87% of clearly different pairs rightly. Its charge transition levels missed 12 by 0.29 eV (15%), the screened hybrid's by 0.27 (14%), and both ordered only 55% rightly. HSE06 had the measured type of doping in 24 of 26 cases, and the site, shape or spin in 10 of 14, some of them measured on thicker crystals, and two hosts' ionisation energies missed by 3% on average. Before doubtful measurements were set aside those were 25 of 29, 10 of 15 and, for three hosts, 6%. No formation energy was checked against a measurement. In r²SCAN+rVV10, and mostly in Mo and W dichalcogenides, a cell about twice as large moved formation energies and levels by 0.02 eV on average (under 1% of the mean energy or gap), though a shallow carrier's can move by 0.2. In that functional VASP repeated 49 formation energies to 0.02 eV on average (0.7% of their mean size), and 99 levels to under 0.01 eV (0.3% of the gap). In 59 cases from across this kind, a search with three times the starts found an HSE06 state that was over 0.1 eV lower (4% of a typical gap) at 10 of 195 charges, by up to 0.85 eV, though at none in a Mo or W dichalcogenide.", "definitions": "A defect counts as named while its guests stay near their sites and no other atom leaves its own by most of a bond. Other defects of the same atoms, such as swaps, weren't searched in full. Charge transition levels are thermodynamic, between the lowest shapes and spins found at each charge, and include the weakly screened energy of charging a sheet in vacuum. Of the band gaps, only the screened hybrid's and G₀W₀'s have that energy too, so a level just beyond another method's edge (a negative depth) can be inside a free sheet's gap. The screened hybrid's depths can be a few tenths of an eV too large, as its gap is mostly wider than G₀W₀'s and lacks spin–orbit coupling. A substrate or a dielectric would narrow the gap, and make donors and acceptors shallower. A carrier spreads over the cell if its mean weight on the outer half of the atoms is over 60% of that on all. A charge that is only such a carrier isn't counted, and a method that doesn't hold a charge has no value for its levels. A defect that is positive at mid-gap acts as a donor, and one that is negative as an acceptor, while a neutral one may still be a deep trap. There two charges are given where a level lies within 0.1 eV, and a neutral defect's spread carrier counts as given up. The screening length is 2π times the in-plane polarisability. One-electron levels are Kohn–Sham eigenvalues above that method's valence band, aligned by the far atoms with no charge correction. They're among the ten bands on either side of the last filled one, less those that spread over the cell. Without spin or spin–orbit coupling each holds two electrons. HSE06's solid reservoirs have r²SCAN+rVV10's cells, which are scaled to its own minimum unless they hold layers, chains or molecules. In a limit that is rich in one of the host's elements, the monolayer sets the other's, and no further compound is considered. A method in which the monolayer is unstable against its elements has no such limits. Heights count from the bent sheet, and nearest atoms are in Å from the defect's middle, with z along the normal. Moments are Hirshfeld's. A small v is a vacancy.", "notes": ["v_Mo–v_Se(0) has another spin within 0.05 eV in HSE06, so its spin is undecided.", "v_Mo–v_Se(0) has opposed moments in HSE06, which favours them, so it may be a broken-symmetry stand-in for the true spin state. Its largest moment is 0.4 μB there, and 0.0 in r²SCAN+rVV10.", "v_Mo–v_Se(-1) has another spin within 0.05 eV in HSE06, so its spin is undecided.", "v_Mo–v_Se(-2) has opposed moments in HSE06, which favours them, so it may be a broken-symmetry stand-in for the true spin state. Its largest moment is 0.3 μB there, and 0.0 in r²SCAN+rVV10.", "In HSE06 the level to the charge +2 lies well inside the valence band, and isn't listed.", "In HSE06 the charge -2 is stable over less than 0.15 eV, which is within the method's error."], "host_values": {"lattice_constants_Å": {"HSE06": [3.281], "r²SCAN+rVV10": [3.304], "rev-vdW-DF2": [3.304]}, "bonds_in_HSE06_Å": {"Mo–Se": [2.51]}, "band_gap_eV": {"HSE06": 1.98, "screened hybrid": 2.44, "r²SCAN+rVV10": 1.57, "rev-vdW-DF2": 1.49, "r²SCAN+rVV10 with spin–orbit coupling": 1.46, "G₀W₀ from r²SCAN, on HSE06's structure": 2.18}, "valence_band_from_the_vacuum_eV": {"HSE06": -5.72, "screened hybrid": -5.99, "r²SCAN+rVV10": -5.58, "rev-vdW-DF2": -5.53, "r²SCAN+rVV10 with spin–orbit coupling": -5.48}, "static_screening_length_in_r²SCAN+rVV10_Å": 49.5, "carriers_trapped_by_the_perfect_sheet": {"about": "In the same cells and methods, the sheet with no defect was searched for a pair of holes or of electrons that traps itself, from joined atoms and broken bonds, and in HSE06 for a single carrier, from a few distortions. A positive depth means that they are lower trapped than in the band, and a negative one that the state is metastable. No barrier to trapping was calculated, and none of this was checked against a measurement.", "states": [{"carriers": "an electron", "structure_in_HSE06": "No bond is made or broken. The largest moment is 0.53 μB, on Mo.", "transition": "(0/-1)", "below_the_conduction_band_eV": {"HSE06": -0.29, "screened hybrid": -0.07}}]}, "formation_energy_eV_per_formula_unit": {"HSE06": -2.31, "r²SCAN+rVV10": -2.05, "rev-vdW-DF2": -1.85}}, "formation_energy_when_neutral_eV": {"from bcc Mo and solid Se (P3_121)": {"HSE06": 7.46, "r²SCAN+rVV10": 7.01, "rev-vdW-DF2": 6.6}, "Mo-rich": {"HSE06": 6.3, "r²SCAN+rVV10": 5.99, "rev-vdW-DF2": 5.68}, "Se-rich": {"HSE06": 5.15, "r²SCAN+rVV10": 4.97, "rev-vdW-DF2": 4.75}}, "energy_to_part_it_into_its_two_neutral_defects_eV": {"HSE06": 2.01, "r²SCAN+rVV10": 1.99, "rev-vdW-DF2": 1.93}, "charge_with_the_Fermi_level_at_mid_gap": {"HSE06": "0 or -1", "screened hybrid": "0 or -1", "r²SCAN+rVV10": "0 or -1", "rev-vdW-DF2": "0 or -1"}, "charges_stable_within_the_gap": {"HSE06": [1, 0, -1, -2], "screened hybrid": [1, 0, -1, -2]}, "charge_transition_levels": [{"transition": "(+1/0)", "from_the_vacuum_eV": {"HSE06": -5.54, "screened hybrid": -5.52, "r²SCAN+rVV10": -5.54, "rev-vdW-DF2": -5.54, "r²SCAN+rVV10 with spin–orbit coupling": -5.53}, "above_the_valence_band_eV": {"HSE06": 0.19, "screened hybrid": 0.47, "r²SCAN+rVV10": 0.04, "rev-vdW-DF2": -0.01, "r²SCAN+rVV10 with spin–orbit coupling": -0.05}, "below_the_conduction_band_eV": {"HSE06": 1.79, "screened hybrid": 1.97, "r²SCAN+rVV10": 1.53, "rev-vdW-DF2": 1.5, "r²SCAN+rVV10 with spin–orbit coupling": 1.51}}, {"transition": "(0/-1)", "from_the_vacuum_eV": {"HSE06": -4.72, "screened hybrid": -4.74, "r²SCAN+rVV10": -4.74, "rev-vdW-DF2": -4.72, "r²SCAN+rVV10 with spin–orbit coupling": -4.73}, "above_the_valence_band_eV": {"HSE06": 1.0, "screened hybrid": 1.24, "r²SCAN+rVV10": 0.84, "rev-vdW-DF2": 0.81, "r²SCAN+rVV10 with spin–orbit coupling": 0.75}, "below_the_conduction_band_eV": {"HSE06": 0.97, "screened hybrid": 1.19, "r²SCAN+rVV10": 0.73, "rev-vdW-DF2": 0.68, "r²SCAN+rVV10 with spin–orbit coupling": 0.71}}, {"transition": "(-1/-2)", "from_the_vacuum_eV": {"HSE06": -3.78, "screened hybrid": -3.79, "r²SCAN+rVV10": -3.83, "rev-vdW-DF2": -3.92, "r²SCAN+rVV10 with spin–orbit coupling": -3.82}, "above_the_valence_band_eV": {"HSE06": 1.95, "screened hybrid": 2.2, "r²SCAN+rVV10": 1.75, "rev-vdW-DF2": 1.62, "r²SCAN+rVV10 with spin–orbit coupling": 1.66}, "below_the_conduction_band_eV": {"HSE06": 0.03, "screened hybrid": 0.24, "r²SCAN+rVV10": -0.18, "rev-vdW-DF2": -0.12, "r²SCAN+rVV10 with spin–orbit coupling": -0.2}}], "agreement_of_the_methods": "HSE06, r²SCAN+rVV10 and rev-vdW-DF2 agree on the sign of the formation energy from the elements, and span 0.86 eV, or 12% of the largest. HSE06, screened hybrid, r²SCAN+rVV10 and rev-vdW-DF2 agree on its charge at mid-gap, though a level lies close to there. From the vacuum, the 4 functionals' (+1/0) levels span 0.02 eV, or 1% of HSE06's gap. From the vacuum, the 4 functionals' (0/-1) levels span 0.02 eV, or 1% of HSE06's gap. From the vacuum, the 4 functionals' (-1/-2) levels span 0.14 eV, or 7% of HSE06's gap.", "states": [{"charge": 1, "method": "HSE06", "net_spin_μB": 1, "structure": "One Se lies 1.14 Å sideways from a site of Mo, with 2 Mo at 2.38 Å. From it, that site's other neighbours are 4 Se at 3.17 Å. A site of Se is empty, and around it Mo–Mo is 2.94 Å, against 3.28 Å in the perfect sheet. A site of Se is empty, and around it Mo–Mo is 2.94 Å, against 3.28 Å in the perfect sheet.", "largest_moments_μB": ["Se 0.26", "Se 0.26", "Se 0.25", "Se 0.25", "Mo -0.08", "Mo -0.08"], "Bader_charges_e": ["Se -0.46"], "one_electron_levels_in_the_gap_eV": {"HSE06": ["0.86: up, empty, 69% on Mo, 31% on Se", "1.32: up, empty, 65% on Mo, 35% on Se", "1.75: up, empty, 77% on Mo, 23% on Se", "1.82 (×2): up, empty, 54% on Mo, 46% on Se", "1.85: up, empty, 69% on Mo, 31% on Se", "0.75: down, empty, 90% on Se, 10% on Mo", "0.81: down, empty, 66% on Mo, 34% on Se", "1.31: down, empty, 65% on Mo, 35% on Se", "1.69: down, empty, 76% on Mo, 24% on Se", "1.82 (×2): down, empty, 56% on Mo, 44% on Se", "1.89: down, empty, 61% on Mo, 40% on Se"], "r²SCAN+rVV10 with spin–orbit coupling": ["0.31: empty", "0.39 (×2): empty", "0.77 (×2): empty", "1.17 (×3): empty", "1.21: empty", "1.29 (×2): empty", "1.35: empty", "1.39: empty"]}, "charge_correction_eV": 0.69, "nearest_atoms": ["Se 0.00 -0.09 0.00", "Mo -1.47 1.78 0.00", "Mo 1.47 1.78 0.00", "Se 1.68 -2.24 1.61", "Se -1.68 -2.24 -1.61", "Se 1.69 -2.24 -1.61", "Se -1.69 -2.24 1.61", "Se -3.16 0.68 1.61", "Se -3.16 0.68 -1.61", "Se 3.16 0.68 1.61", "Se 3.16 0.68 -1.61", "Se -1.61 3.52 1.71", "Se -1.61 3.52 -1.70", "Se 1.61 3.52 1.71", "Se 1.61 3.52 -1.70", "Mo 3.31 -1.25 0.00", "Mo -3.32 -1.25 0.00", "Mo 1.75 -4.12 0.00", "Mo -1.75 -4.12 0.00"], "next_states_found": [{"higher_by_eV": {"HSE06": 0.09}, "net_spin_μB": 1, "structure": "A site of Mo is empty, and around it Se–Se is 3.12, 3.17 (×2), 3.21 (×2) and 3.39 Å, against 3.28 and 3.30 Å in the perfect sheet. A site of Se is empty, and around it Mo–Mo is 3.26 Å, against 3.28 Å in the perfect sheet. The two sites are 2.52 Å apart. Its moments are opposed (a broken-symmetry state), so this isn't a true gap between multiplets."}, {"higher_by_eV": {"HSE06": 0.14}, "net_spin_μB": 3, "structure": "A site of Mo is empty, and around it Se–Se is 3.19 (×3), 3.20, 3.22 and 3.40 Å, against 3.28 and 3.30 Å in the perfect sheet. A site of Se is empty, and around it Mo–Mo is 3.31 Å, against 3.28 Å in the perfect sheet. The two sites are 2.52 Å apart."}]}, {"charge": 0, "method": "HSE06", "net_spin_μB": 0, "structure": "One Se lies 1.20 Å sideways from a site of Mo, with 2 Mo at 2.37 Å. From it, that site's other neighbours are 4 Se at 3.18 (×3) and 3.19 Å. A site of Se is empty, and around it Mo–Mo is 2.86 Å, against 3.28 Å in the perfect sheet. A site of Se is empty, and around it Mo–Mo is 2.86 Å, against 3.28 Å in the perfect sheet. Of the host's atoms, these have drawn together: Mo–Mo from 3.28 to 2.86 Å.", "largest_moments_μB": ["Mo 0.40", "Mo 0.40", "Se -0.26", "Se -0.26", "Se -0.26", "Se -0.26", "Mo 0.20"], "Bader_charges_e": ["Se -0.42"], "one_electron_levels_in_the_gap_eV": {"HSE06": ["0.22: up, filled, 67% on Mo, 33% on Se", "0.92: up, empty, 90% on Se, 10% on Mo", "1.44: up, empty, 64% on Mo, 36% on Se", "1.66: up, empty, 72% on Mo, 28% on Se", "1.74: up, empty, 53% on Mo, 47% on Se", "1.89: up, empty, 57% on Se, 43% on Mo", "1.14: down, empty, 71% on Mo, 29% on Se", "1.60: down, empty, 65% on Mo, 35% on Se", "1.88: down, empty, 54% on Se, 46% on Mo"], "r²SCAN+rVV10 with spin–orbit coupling": ["0.24 (×2): filled", "0.56 (×2): empty", "0.88 (×2): empty", "1.31 (×4): empty", "1.37 (×2): empty"]}, "nearest_atoms": ["Se 0.00 -0.05 0.00", "Mo -1.43 1.84 0.00", "Mo 1.43 1.84 0.00", "Se 1.65 -2.24 1.60", "Se -1.65 -2.24 -1.60", "Se 1.66 -2.24 -1.61", "Se -1.66 -2.24 1.61", "Se 3.11 0.65 1.58", "Se -3.11 0.65 -1.58", "Se 3.11 0.66 -1.59", "Se -3.11 0.66 1.58", "Mo 3.31 -1.32 -0.01", "Mo -3.31 -1.32 0.00", "Se 1.61 3.55 1.72", "Se -1.61 3.55 -1.72", "Se -1.61 3.55 1.72", "Se 1.61 3.55 -1.72", "Mo 1.68 -4.15 0.00", "Mo -1.69 -4.16 0.00"], "next_states_found": [{"higher_by_eV": {"HSE06": 0.0}, "net_spin_μB": 2, "structure": "One Se lies 1.19 Å sideways from a site of Mo, with 2 Mo at 2.37 Å. From it, that site's other neighbours are 4 Se at 3.17 Å. A site of Se is empty, and around it Mo–Mo is 2.89 Å, against 3.28 Å in the perfect sheet. A site of Se is empty, and around it Mo–Mo is 2.89 Å, against 3.28 Å in the perfect sheet. Of the host's atoms, these have drawn together: Mo–Mo from 3.28 to 2.89 Å."}, {"higher_by_eV": {"HSE06": 0.12}, "net_spin_μB": 4, "structure": "A site of Mo is empty, and around it Se–Se is 3.11, 3.20 (×2), 3.22 (×2) and 3.28 Å, against 3.28 and 3.30 Å in the perfect sheet. A site of Se is empty, and around it Mo–Mo is 3.28 Å, against 3.28 Å in the perfect sheet. The two sites are 2.52 Å apart."}]}, {"charge": -1, "method": "HSE06", "net_spin_μB": 1, "structure": "One Se lies 1.12 Å sideways from a site of Mo, with 2 Mo at 2.39 Å. From it, that site's other neighbours are 4 Se at 3.18 Å. A site of Se is empty, and around it Mo–Mo is 2.82 Å, against 3.28 Å in the perfect sheet. A site of Se is empty, and around it Mo–Mo is 2.82 Å, against 3.28 Å in the perfect sheet. Of the host's atoms, these have drawn together: Mo–Mo from 3.28 to 2.82 Å.", "largest_moments_μB": ["Mo 0.38", "Mo 0.38", "Mo 0.14", "Mo 0.14"], "Bader_charges_e": ["Se -0.36"], "one_electron_levels_in_the_gap_eV": {"HSE06": ["0.39: up, filled, 66% on Mo, 34% on Se", "0.48: up, filled, 90% on Se, 10% on Mo", "1.58: up, empty, 64% on Mo, 36% on Se", "1.77: up, empty, 74% on Mo, 26% on Se", "1.90: up, empty, 58% on Mo, 42% on Se", "1.95: up, empty, 58% on Se, 42% on Mo", "0.45: down, filled, 90% on Se, 10% on Mo", "1.30: down, empty, 71% on Mo, 29% on Se", "1.67: down, empty, 65% on Mo, 35% on Se", "1.95: down, empty, 57% on Se, 43% on Mo"], "r²SCAN+rVV10 with spin–orbit coupling": ["0.34: filled", "0.39 (×2): filled", "0.82: empty", "1.07: empty", "1.13: empty", "1.29: empty", "1.41 (×2): empty", "1.45: empty"]}, "charge_correction_eV": 0.73, "nearest_atoms": ["Se 0.00 -0.52 0.00", "Mo -1.41 1.41 0.00", "Mo 1.41 1.41 0.00", "Se 1.72 -2.62 1.64", "Se -1.73 -2.62 -1.65", "Se 1.73 -2.62 -1.65", "Se -1.73 -2.62 1.65", "Se -3.11 0.26 -1.58", "Se 3.11 0.26 1.58", "Se -3.11 0.26 1.58", "Se 3.11 0.26 -1.58", "Se -1.60 3.13 1.71", "Se -1.60 3.13 -1.71", "Se 1.60 3.13 1.71", "Se 1.60 3.13 -1.71", "Mo 1.70 -4.50 0.00", "Mo -1.70 -4.50 0.00", "Mo 3.33 -1.71 0.00", "Mo -3.33 -1.71 0.00"], "next_states_found": [{"higher_by_eV": {"HSE06": 0.05}, "net_spin_μB": 3, "structure": "A site of Mo is empty, and around it Se–Se is 3.04, 3.16 (×2), 3.19 (×2) and 3.26 Å, against 3.28 and 3.30 Å in the perfect sheet. A site of Se is empty, and around it Mo–Mo is 3.25 Å, against 3.28 Å in the perfect sheet. The two sites are 2.52 Å apart."}, {"higher_by_eV": {"HSE06": 0.14}, "net_spin_μB": 1, "structure": "One Se lies 1.10 Å sideways from a site of Mo, with 2 Mo at 2.39 Å. From it, that site's other neighbours are 4 Se at 3.17 (×3) and 3.18 Å. A site of Se is empty, and around it Mo–Mo is 3.23 Å, against 3.28 Å in the perfect sheet. A site of Se is empty, and around it Mo–Mo is 3.23 Å, against 3.28 Å in the perfect sheet."}]}, {"charge": -2, "method": "HSE06", "net_spin_μB": 0, "structure": "One Se lies 1.14 Å sideways from a site of Mo, with 2 Mo at 2.39 Å. From it, that site's other neighbours are 4 Se at 3.16 Å. A site of Se is empty, and around it Mo–Mo is 2.78 Å, against 3.28 Å in the perfect sheet. A site of Se is empty, and around it Mo–Mo is 2.78 Å, against 3.28 Å in the perfect sheet. Of the host's atoms, these have drawn together: Mo–Mo from 3.28 to 2.78 Å.", "largest_moments_μB": ["Mo 0.26", "Mo -0.26", "Mo -0.21", "Mo 0.21"], "Bader_charges_e": ["Se -0.33"], "one_electron_levels_in_the_gap_eV": {"HSE06": ["0.07: up, filled, 57% on Mo, 43% on Se", "0.61: up, filled, 90% on Se, 10% on Mo", "0.67: up, filled, 69% on Mo, 31% on Se", "1.75: up, empty, 64% on Mo, 36% on Se", "0.07: down, filled, 57% on Mo, 42% on Se", "0.61: down, filled, 90% on Se, 10% on Mo", "0.67: down, filled, 69% on Mo, 31% on Se", "1.75: down, empty, 64% on Mo, 36% on Se"], "r²SCAN+rVV10 with spin–orbit coupling": ["0.05 (×2): filled", "0.53 (×2): filled", "0.62 (×2): filled", "1.24 (×2): empty", "1.45 (×2): empty"]}, "charge_correction_eV": 2.9, "nearest_atoms": ["Se 0.00 -0.09 0.00", "Mo 1.39 1.85 0.00", "Mo -1.39 1.85 0.00", "Se 1.69 -2.20 1.63", "Se 1.70 -2.20 -1.63", "Se -1.70 -2.20 1.63", "Se -1.70 -2.20 -1.63", "Se -3.08 0.66 1.57", "Se -3.08 0.66 -1.57", "Se 3.08 0.66 1.57", "Se 3.08 0.66 -1.57", "Se -1.60 3.56 1.72", "Se -1.60 3.56 -1.72", "Se 1.60 3.56 1.72", "Se 1.60 3.56 -1.72", "Mo 1.65 -4.10 0.00", "Mo -1.65 -4.11 0.00", "Mo 3.32 -1.34 0.00", "Mo -3.33 -1.34 0.00"], "next_states_found": [{"higher_by_eV": {"HSE06": 0.07}, "net_spin_μB": 2, "structure": "One Se lies 1.14 Å sideways from a site of Mo, with 2 Mo at 2.38 Å. From it, that site's other neighbours are 4 Se at 3.18 Å. A site of Se is empty, and around it Mo–Mo is 3.16 Å, against 3.28 Å in the perfect sheet. A site of Se is empty, and around it Mo–Mo is 3.16 Å, against 3.28 Å in the perfect sheet."}, {"higher_by_eV": {"HSE06": 0.18}, "net_spin_μB": 0, "structure": "One Se lies 1.08 Å sideways from a site of Mo, with 2 Mo at 2.39 Å. From it, that site's other neighbours are 4 Se at 3.13 Å. A site of Se is empty, and around it Mo–Mo is 3.40 Å, against 3.28 Å in the perfect sheet. A site of Se is empty, and around it Mo–Mo is 3.40 Å, against 3.28 Å in the perfect sheet."}]}], "lowest_neutral_shapes_of_the_search": [{"method": "r²SCAN+rVV10, roughly, in the small cell", "above_the_lowest_eV": 0.0, "net_spin_μB": 0, "structure": "One Se lies 1.06 Å sideways from a site of Mo, with 2 Mo at 2.41 and 2.43 Å. From it, that site's other neighbours are 4 Se at 3.17 (×3) and 3.18 Å. A site of Se is empty, and around it Mo–Mo is 2.97 Å, against 3.30 Å in the perfect sheet. A site of Se is empty, and around it Mo–Mo is 2.97 Å, against 3.30 Å in the perfect sheet."}, {"method": "r²SCAN+rVV10, roughly, in the small cell", "above_the_lowest_eV": 0.2, "net_spin_μB": 2, "structure": "A site of Mo is empty, and around it Se–Se is 3.00, 3.17, 3.19, 3.21, 3.23 and 3.31 Å, against 3.30 Å in the perfect sheet. A site of Se is empty, and around it Mo–Mo is 3.28 Å, against 3.30 Å in the perfect sheet. The two sites are 2.52 Å apart."}, {"method": "r²SCAN+rVV10, roughly, in the small cell", "above_the_lowest_eV": 0.65, "net_spin_μB": 0, "structure": "A site of Mo is empty, and around it Se–Se is 2.35, 3.02, 3.05, 3.18, 3.20 and 3.27 Å, against 3.30 Å in the perfect sheet. A site of Se is empty, and around it Mo–Mo is 3.36 Å, against 3.30 Å in the perfect sheet. The two sites are 2.52 Å apart. Of the host's atoms, these have drawn together: Se–Se from 3.31 to 2.35 Å."}, {"method": "r²SCAN+rVV10, roughly, in the small cell", "above_the_lowest_eV": 0.84, "net_spin_μB": 6, "structure": "One Se lies 1.35 Å inwards and 0.41 Å sideways from a site of Se, with 2 Mo at 2.37 Å. A site of Mo is empty, and around it Se–Se is 3.06 (×2), 3.27 and 3.38 Å, against 3.30 Å in the perfect sheet. A site of Se is empty, and around it Mo–Mo is 3.65 Å, against 3.30 Å in the perfect sheet."}], "run_times": ["r²SCAN+rVV10 single point in our DFT code (48 atoms): 16 s on 4 vCPUs (AMD EPYC).", "r²SCAN+rVV10 rough relaxations of the search, up to eight in turn, in our DFT code, 23 runs (46 atoms): 105 to 1,276 s each on 4 vCPUs (AMD EPYC).", "relaxations with a learned potential, and not DFT (46 atoms): 3 s on one shared H100.", "relaxations with the learned potential PET-MAD, and not DFT (46 atoms): 119 s on 16 vCPUs (AMD EPYC).", "r²SCAN+rVV10 single point in our DFT code, 7 runs (106 to 108 atoms): 37 to 102 s each on 16 vCPUs (AMD EPYC).", "r²SCAN+rVV10 relaxation in our DFT code, 23 runs (106 atoms): 87 to 399 s each on 16 vCPUs (AMD EPYC, Intel Xeon).", "HSE06 single point in our DFT code (108 atoms): 18 s on one H200.", "HSE06 relaxation in our DFT code, 21 runs (106 atoms): 12 to 53 s each on one H200.", "HSE06 relaxation in our DFT code (106 atoms): 24 s on one H100.", "HSE06 search for a lower electronic state in our DFT code, 5 runs (106 atoms): 39 to 68 s each on one H200.", "HSE06 search for a lower electronic state in our DFT code, 2 runs (106 atoms): 53 to 175 s each on one H100.", "r²SCAN+rVV10 search for a lower electronic state in our DFT code, 7 runs (106 atoms): 234 to 1,782 s each on 16 vCPUs (AMD EPYC, Intel Xeon).", "screened hybrid single point in our DFT code (108 atoms): 23 s on one H200.", "screened hybrid single point with a search for a lower electronic state in our DFT code (106 atoms): 117 s on one H100.", "rev-vdW-DF2 single point in our DFT code (108 atoms): 30 s on 16 vCPUs (AMD EPYC).", "rev-vdW-DF2 relaxation with a search for a lower electronic state in our DFT code, 5 runs (106 atoms): 92 to 341 s each on 16 vCPUs (AMD EPYC).", "r²SCAN+rVV10 spin–orbit single point in our DFT code (108 atoms): 14 s on one H200.", "r²SCAN+rVV10 spin–orbit single point with a search for a lower electronic state in our DFT code, 4 runs (106 atoms): 30 to 51 s each on one H200.", "screened hybrid single point with a search for a lower electronic state in our DFT code, 4 runs (106 atoms): 93 to 156 s each on one H200.", "r²SCAN+rVV10 spin–orbit single point with a search for a lower electronic state in our DFT code (106 atoms): 24 s on one H100.", "HSE06 search for a lower electronic state in our DFT code, 2 runs (106 atoms): 831 to 1,301 s each on 32 vCPUs (AMD EPYC, Intel Xeon)."]}